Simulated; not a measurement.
{"step": "Al(CH2CHCH2)I* → Al(CH2CHCH2)* + I*", "face": "CoAl(110)", "about": "Part of a network of reactions for the thermal atomic layer deposition of CoAl on itself. The slab was cut from the crystal at rev-vdW-DF2's lattice (a = 2.839 Å), and is 6.2 Å thick, with its lowest 50% of atoms held and Al and Co outermost. It's the face that NiAl and RhAl have lowest in rev-vdW-DF2, and its surface energy is 5% above that of CoAl's own lowest, (210), at the middle of the film's range of chemical potentials. In rev-vdW-DF2's tests of this slab with Cl, CO and an adatom, a finer k-mesh than the energies' moved an energy of adsorption by up to 0.02 eV (0.8%), a wider cell (where the site was the same) by 0.006 eV (0.3%), and more held layers by 0.04 eV (1.9%), where the percentages are of those energies' mean size. The clean slab has no moment in rev-vdW-DF2, but r²SCAN+rVV10 has a magnetic state that is 41 meV an atom lower, which isn't used.", "method": "Plane-wave PAW DFT in our DFT code. rev-vdW-DF2 made the structures and vibrations, from starts that learned potentials proposed, and r²SCAN+rVV10, optB88-vdW and RPBE are single points on those structures. optB88-vdW is close kin to rev-vdW-DF2, so their agreement shows little, and RPBE has no dispersion, so it binds large fragments too weakly. A star marks what is adsorbed. Each fragment is alone in its cell on a clean face, where a film that grows is crowded and rough. Energies are electronic, with no zero-point energy unless they say so. The slab is Al32Co32, with its lowest 32 atoms held, in a cell of 0.91 nm² by 22.5 Å, with a dipole correction. Its k-mesh is 2×2 shifted for structures and 3×3 shifted for energies, which are extrapolated from a Gaussian smearing of 0.2 eV. Each energy had a search for lower electronic states. rev-vdW-DF2's also tested for a magnet, and the other methods have spin only where it found one. Wavenumbers are with the slab held still, so by the reduced mass the stretch of a bond to one of its atoms is too low, by up to about half where that atom is much the lighter. Reactants and products are each at their lowest found, and apart, from runs that aren't among those timed here. Atoms count as bonded within 1.22 times the sum of their covalent radii plus 0.1 Å, and hollows of different stacking aren't told apart.", "search": "The learned potential PET-MAD began 18 scans and 40 guesses with the bonds half made, and refined the lowest, which it also tried at 24 other places. Another learned potential climbed from 32 copies of the lowest tops. DFT tried 2 of the lowest paths, and a lower one may exist. Moves between sites and conformers are taken to be faster than the step. One calculator jumped between all these structures, which is the likely cause of any warning on its trajectory's energy.", "known_errors": ["Against 15 barriers of small molecules on Ru, Rh, Ir and NiAl, derived from measurements (three are those of functionals that match molecular beams, one of them RPBE), the mean absolute error was 0.41 eV (46% of the mean size) in rev-vdW-DF2, 0.50 (55%) in r²SCAN+rVV10, 0.35 (39%) in optB88-vdW and 0.16 (18%) in RPBE. On average rev-vdW-DF2 put the 7 from the gas 0.56 eV (77%) too low, the 5 splittings on the surface 0.29 eV (31%) too low and the 3 recombinations 0.28 eV (22%) too high. In rev-vdW-DF2, 29 differences between them of over 0.2 eV (0.87 on average) were 58% off, and 86% had the right sign. So rev-vdW-DF2 missed our pass mark (0.2 eV and 25%, with differences under 50% off and 85% right in sign). RPBE met it. Trends between faces are barely tested. No measured case had a halogen, a precursor or a large ligand, or was on Mo or a silicide.", "In all 26 whole reactions that were checked against tabulated enthalpies (of metal halides, carbonyls and RuO₄), all four methods put the way from the gaseous precursor to the film too far uphill, by a mean 1.6 to 1.9 eV a molecule (47% to 57% of the mean size). Their spread doesn't show this error, and how it's shared among the steps is unknown.", "A random 162 steps were searched again on PET-MAD alone, about three times as hard and from another seed. In rev-vdW-DF2 its top was over 0.1 eV lower (about 14% of a typical barrier) in 24, and that much higher in 11. Only 10 of the lower ones were converged saddles that lead to the products, and those were at most 0.5 eV lower.", "As a test of the program alone, VASP made r²SCAN+rVV10 single points on the same structures for 1099 steps of smaller fragments without spin. Its barriers differed from our DFT code's by a mean 0.004 eV (0.6% of their mean size), and by at most 0.03."], "outcome": "The top is a saddle that was converged on DFT's forces, with a negative curvature along its mode. DFT relaxations from its two sides gave the structures before and after it. Those could stop at 0.05 eV/Å, so either may be a shelf and no true minimum.", "top_above_the_reactants_eV": {"rev-vdW-DF2": 0.08, "r²SCAN+rVV10": 0.09, "optB88-vdW": 0.09, "RPBE": 0.11, "range": "0.03 eV, of values near zero (0.01 eV without RPBE)"}, "reaction_energy_eV": {"rev-vdW-DF2": -0.46, "r²SCAN+rVV10": -0.61, "optB88-vdW": -0.38, "RPBE": -0.41, "range": "0.23 eV, 49% of their mean size (0.23 eV without RPBE)", "signs": "agree"}, "rates": {"about": "By transition-state theory, at kT/h over the highest in free energy of the top and the two sides, with no tunnelling, diffusion or count of equivalent paths. Where two fragments meet, a constant is per site, and is to be multiplied by both coverages. The adsorbate's atoms vibrate harmonically on a rigid slab, with imaginary modes and those under 50 cm⁻¹ raised to that, which understates the entropy of what is loosely bound.", "°C": [200, 300, 400], "forward": {"rev-vdW-DF2_zero_point_change_to_the_top_eV": 0.0, "rev-vdW-DF2_prefactor_over_the_top_at_300_°C_per_s": "1.5e+12", "log10_rate_constant_per_s": {"rev-vdW-DF2": [11.3, 11.5, 11.6], "r²SCAN+rVV10": [11.3, 11.4, 11.5], "optB88-vdW": [11.2, 11.4, 11.5], "RPBE": [11.0, 11.2, 11.3], "range": [0.3, 0.3, 0.3], "range_without_RPBE": [0.1, 0.1, 0.1]}}, "backward": {"rev-vdW-DF2_zero_point_change_to_the_top_eV": 0.0, "rev-vdW-DF2_prefactor_over_the_top_at_300_°C_per_s": "3.1e+12", "log10_rate_constant_per_s": {"rev-vdW-DF2": [6.8, 7.8, 8.5], "r²SCAN+rVV10": [5.1, 6.4, 7.3], "optB88-vdW": [7.5, 8.4, 9.0], "RPBE": [6.9, 7.9, 8.6], "range": [2.4, 2.0, 1.7], "range_without_RPBE": [2.4, 2.0, 1.7]}}}, "in_rev-vdW-DF2": {"apart": {"Al(CH2CHCH2)I*": "Al to 2 Al and 1 Co; C to 1 Co; C to 1 Al and 2 Co; H to 1 Co; I to 1 Co", "Al(CH2CHCH2)*": "Al to 2 Al and 2 Co; C to 1 Al and 2 Co; H to 1 Co; C to 1 Co", "I*": "I to 2 Al and 2 Co"}, "along_the_path": {"before": {"eV_against_the_top_on_the_structures_mesh": -0.07, "parting_Al1–I10_Å": 2.81, "bonded": "Al to 2 Al and 1 Co; C to 1 Co; C to 1 Al and 2 Co; H to 1 Co; I to 1 Co"}, "top": {"eV_against_the_top_on_the_structures_mesh": 0.0, "parting_Al1–I10_Å": 3.67, "bonded": "Al to 2 Al and 2 Co; C to 1 Co; C to 1 Al and 2 Co; H to 1 Co; I to 1 Co"}, "after": {"eV_against_the_top_on_the_structures_mesh": -0.01, "parting_Al1–I10_Å": 4.06, "bonded": "Al to 2 Al and 2 Co; C to 1 Co; C to 1 Al and 2 Co; H to 1 Co; I to 2 Al and 1 Co"}}, "at_the_top": {"bonds_to_the_slab_Å": {"Al1–Co(s)": [2.21, 2.65], "Al1–Al(s)": [2.83, 2.87], "C5–Co(s)": [2.16], "C7–Co(s)": [2.1, 2.15], "C7–Al(s)": [2.34], "H8–Co(s)": [1.74], "I10–Co(s)": [2.6]}, "own_bonds_Å": {"Al1–C2": 1.97, "Al1–C5": 2.49, "C2–C5": 1.5, "C5–C7": 1.45, "C7–H8": 1.17}, "bader_charge_e": -0.03, "bader_charges_e": {"Al1": 1.56, "C2": -0.64, "C5": -0.17, "C7": -0.44, "I10": -0.45}, "work_function_eV": {"clean": 5.0, "with_it": 4.44}, "d_band_centre_of_the_bonded_atoms_when_clean_eV": -0.72, "largest_move_of_a_slab_atom_Å": 0.3, "wavenumbers_cm-1": "10i 22 88 97 112 148 207 237 267 335 406 470 596 647 740 825 907 961 1023 1112 1165 1187 1304 1372 1383 2227 2851 2959 2972 3038", "structure_Å": "Al1 0.00 0.00 1.83; C2 -0.80 -1.18 3.19; H3 -0.06 -1.92 3.52; H4 -1.29 -0.72 4.05; C5 -1.76 -1.73 2.17; H6 -2.78 -1.35 2.29; C7 -1.63 -3.04 1.58; H8 -2.64 -3.64 1.62; H9 -0.86 -3.66 2.09; I10 2.31 2.77 2.47; Al(s) 1.36 -1.59 -0.07; Al(s) -2.00 0.79 -0.07; Co(s) -1.18 -1.63 0.09; Co(s) 0.47 0.73 -0.21; Al(s) -0.23 -3.92 -0.08; Co(s) -2.74 -3.78 -0.11; Co(s) 2.11 3.07 -0.10"}}, "run_times": ["a search for a fragment's poses with the learned potential PET-MAD (74 atoms): 827 s on 16 vCPUs (AMD EPYC).", "a search for a step's saddles with the learned potential PET-MAD (74 atoms): 973 s on 16 vCPUs (AMD EPYC).", "rev-vdW-DF2 search for a saddle and its ends in our DFT code, with the learned potential PET-MAD choosing the steps (74 atoms): 348 s on 16 vCPUs (AMD EPYC).", "rev-vdW-DF2 relaxation of a slab in our DFT code (64 atoms): 17 s on 16 vCPUs (AMD EPYC).", "rev-vdW-DF2 single point on a slab in our DFT code, with a search for lower electronic states, 3 runs (64 to 74 atoms): 11 to 730 s each on 16 vCPUs (AMD EPYC, Intel Xeon).", "r²SCAN+rVV10 single point on a slab in our DFT code, with a search for lower electronic states, 2 runs (64 to 74 atoms): 62 to 87 s each on 16 vCPUs (AMD EPYC).", "optB88-vdW single point on a slab in our DFT code, with a search for lower electronic states, 2 runs (64 to 74 atoms): 23 to 42 s each on 16 vCPUs (AMD EPYC).", "RPBE single point on a slab in our DFT code, with a search for lower electronic states, 2 runs (64 to 74 atoms): 15 to 26 s each on 16 vCPUs (AMD EPYC).", "searches for saddles and their ends with a learned potential, and not DFT (74 atoms): 28 s on one shared H100.", "rev-vdW-DF2 force constants of an adsorbate by finite differences in our DFT code, 2 runs (74 atoms): 342 to 386 s each on 16 vCPUs (AMD EPYC)."]}